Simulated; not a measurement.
{"formula": "TaNbRu2Sb2", "space_group": "Pm", "property": "spin–orbit splittings at the band edges", "method": {"name": "r²SCAN with spin–orbit coupling", "program": "dft", "known_error": "In our tests on 11 semiconductors with no atom heavier than tellurium, r²SCAN's split-off energies were typically 5% under the measured ones (in Carrier and Wei, arXiv:cond-mat/0403409), while its gaps are usually too narrow, and its spin splittings have had only one test against measurement (Sakano et al., arXiv:1205.3005)."}, "notes": ["The bands, and so the gap, were made self-consistent with spin–orbit coupling, with no atom moved.", "Coordinates of k are in the reciprocal axes of the conventional cell."], "caution": "Some of these results are doubtful; see the notes after them.", "structure": {"cell": {"a": 8.709, "b": 4.354, "c": 13.063, "beta": 109.47}, "sites": [["Ta", "1a", 0, 0, 0], ["Ta", "1a", 0.2499, 0, 0.5], ["Ta", "1a", 0.5, 0, 0.0001], ["Ta", "1b", 0.125, 0.5, 0.75], ["Nb", "1a", 0.7503, 0, 0.5003], ["Nb", "1b", 0.3749, 0.5, 0.2501], ["Nb", "1b", 0.6252, 0.5, 0.7503], ["Nb", "1b", 0.8751, 0.5, 0.25], ["Ru", "1a", 0.1876, 0, 0.8751], ["Ru", "1a", 0.437, 0, 0.3753], ["Ru", "1a", 0.6877, 0, 0.8756], ["Ru", "1a", 0.9383, 0, 0.3753], ["Ru", "1b", 0.0623, 0.5, 0.1245], ["Ru", "1b", 0.3118, 0.5, 0.625], ["Ru", "1b", 0.5622, 0.5, 0.1245], ["Ru", "1b", 0.8134, 0.5, 0.6255], ["Sb", "1a", 0.125, 0, 0.25], ["Sb", "1a", 0.3748, 0, 0.7501], ["Sb", "1a", 0.6249, 0, 0.25], ["Sb", "1a", 0.8754, 0, 0.7503], ["Sb", "1b", 0.0004, 0.5, 0.5002], ["Sb", "1b", 0.25, 0.5, -0.0001], ["Sb", "1b", 0.4998, 0.5, 0.5002], ["Sb", "1b", 0.75, 0.5, 0.0001]], "relaxed_in": "r²SCAN", "starting_structure": "a calculated one from the Open Quantum Materials Database"}, "values": {"r²SCAN_gap_without_the_coupling_eV": 0.65, "r²SCAN_gap_with_the_coupling_eV": 0.63, "valence_top_at": "near k = (0.04, 0, −0.52)", "conduction_bottom_at": "zone-boundary point k = (0, 0.5, 0.5)", "valence_spin_splitting_meV": 12, "valence_spin_splitting_coefficient_α_eV_Å": 0.2, "conduction_spin_splitting_meV": 0, "conduction_spin_splitting_coefficient_α_eV_Å": "under 0.05"}, "ground_state": {"method": "r²SCAN", "program": "dft", "energy_above_hull_meV_per_atom": 0, "magnetic_order": "none"}, "notes_on_the_results": {"notes": ["r²SCAN's gap with the coupling, 0.63 eV, is well under HSE06's with spin–orbit coupling, 1.09, which can make the spin splittings many times too large.", "Without the coupling, neither edge is a threefold level that lies clear of the other bands, so no split-off energy is given.", "Spins at the valence edge: the band's two branches lie 12 meV apart. The edge lies 0.030 Å⁻¹ from the zone-boundary point k = (0, 0, 0.5), where time reversal makes them meet, and 1.5 meV higher than the band there. Near that point they part by 2αk, with a linear coefficient α of 0.20 eV Å roughly along [1 0 0] and next to nothing across it. The spins keep mostly to one axis, along [0 1 0]. Their component along it makes up 96% of their squared length, with each direction of k weighted by its splitting squared. Rashba's pattern makes up 69% of the spins' squared length, with the same weights.", "Spins at the conduction edge: the band's two branches lie within 1 meV of each other. Near the zone-boundary point k = (0, 0.5, 0.5) they have no splitting that is linear in k, or one with a coefficient under 0.05 eV Å. The fit gives about 0.019, which is too small to be resolved here.", "The remaining notes are on the crystal's structure and ground state.", "Without spin–orbit coupling, a narrow gap in r²SCAN of a compound of Sb, Te, Hg or Tl can be too wide as well as too narrow."]}, "run_times": {"this_property": ["r²SCAN+SOC single point with band energies (24 atoms, 36 k-points, with a search for the band edges over many further k-points): 4.6 min on 16 vCPUs (Intel Xeon)."]}}